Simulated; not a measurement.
{"film": "amorphous In–Si oxide (In:Si = 14:1)", "atoms_in_a_cell": {"In": 56, "Si": 4, "O": 92}, "method": "Plane-wave PAW calculations in our DFT code, on periodic amorphous cells of 52 to 72 metal atoms, which a learned potential quenched and r²SCAN relaxed. The other methods are single points there, and the nuclei are at rest. DD-PBE0 has 1/ε∞ of exact exchange, and HISS is a double range-separated hybrid. DD-RSH-CAM has Thomas and Fermi's range here, counting any filled outer d shells, which isn't fitted to ε(q) as the published method's is. In the gaps that share is 0.252 and that range 1.27 Å⁻¹, while for ε∞ DD-PBE0's share is 1.11 over r²SCAN's ε∞ of the cell. The structures are from the one k-point (¼, ¼, ¼), and the levels and masses from a 2×2×2 mesh that includes Γ. Permittivities are by perturbation theory, with the field on a shifted 2×2×2 mesh in r²SCAN, and at that one k-point in DD-PBE0, which lowered a hybrid's ε∞ by 1% in a cell of InGaZnO₄. The middle of the smooth cutoff is at 540 eV, or 510 in the hybrids and 570 in TASK, and the ageing's trials were at 330.", "film's_making": "The film is modelled by 6 cubic and periodic cells of 152 atoms, with no surface and no hydrogen of their own. They're fully oxidised (In at +3, Si at +4), so no cation dopes them, and they have no carriers. A learned potential cooled each from a melt, at 30 K/ps from 1,900 to 700 K, at no pressure. Its cations began mixed at random, and cells so small can't show whether they would separate. 1 more of this film's cells was dropped for beginning to crystallise. r²SCAN relaxed the cells to zero pressure, though a cube keeps a shear stress, mostly of 1 to 2 GPa, and aged them: it put a vacancy (neutral, and +2) or a proton at each O, or a hydride beside each metal atom, relaxed, undid that and relaxed again, and kept forms that were over 0.04 eV lower with no O–O or metal–metal bond. A wider search can still find lower ones. A sputtered or ALD film isn't made so, and its structure may differ.", "definitions": "The gap is from the highest filled level to the lowest empty one. The former is a localised tail state, so it isn't a Tauc gap. An edge's zero is the electrostatic potential within 0.5 Å of the O nuclei, less the free atom's, as a mean. It depends on the PAW datasets, so only changes between films in one method mean anything. Those aren't band offsets, since the zero moves with O's neighbours, as a core level does. The mass is the mean of three at the conduction band's minimum, with no carriers. The ions' part is harmonic and at fixed strain, and one soft mode can raise it greatly, so a film's is its cells' median. A metal atom is bonded to each O within 2.65 Å for In and 2.15 Å for Si. The number of atoms that a state is spread over is the inverse of the sum of their shares' squares. Bragg strength is the mean of the three largest |⟨exp(ik·r)⟩|², and crystal-like atoms are counted by Steinhardt's q₆, each for the more ordered of the cations and the anions. A cell that passed 0.35 or 25% was dropped.", "known_errors": "The following tests are of the same methods in amorphous In–Ga–Zn oxides, and not in this film. In one cell of InGaZnO₄, Γ alone gave gaps within 0.05 eV (1.1%) of this mesh's in r²SCAN, TASK, HSE06, PBE0, DD-RSH-CAM and G₀W₀, and finer meshes raised r²SCAN's ε∞ by 0.4%. G₀W₀'s gap there, at Γ, was 21% wider from HSE06 than from r²SCAN. Before any ageing, eight cells of InGaZnO₄ that were three times as large had mean gaps at Γ 11 ± 4% narrower in r²SCAN and 7 ± 2% in HSE06 than eight of 168 atoms (with standard errors). So the gap isn't converged in size, probably since a larger cell holds a deeper tail state. In r²SCAN those cells were 1.3 ± 0.8% denser, and their mean bonds 0.1 to 0.2% longer. For ten cells drawn at random across the films, r²SCAN in VASP (at 600 eV, with its own PAW datasets) gave gaps at Γ 1.2 to 2.7% narrower than our DFT code's, and pressures of 0.8 to 1.1 GPa, which our DFT code's stiffnesses turn into 0.8 to 1.2% more volume. With harder datasets, at 750 eV and Γ alone, one of them had −0.6 GPa.", "lab_check": "Measured amorphous oxides with Sn, Si or Mg were compared with the nearest of our films, or with a mean of two. Films with W, Al, Hf or any other added cation weren't checked, nor were any masses, edges or permittivities. Four densities, of In–Si and In–Sn oxides, were 7.2% off in r²SCAN (root mean square), and their changes by 60% of the measured ones, which misses our bars of 5 and 50%. In–Si's three were 5 to 9% too high and In–Sn's 4% too low, but they were measured in different ways. With no bar set, ours were 16 and 21% denser than an ALD Sn–Zn oxide and SnO₂ from solution. The peaks of nine In–O, Sn–O and Zn–O bond lengths were 0.8% off (root mean square), within our bar of 2%. Against six measured gaps of oxides with Sn or Mg, HSE06's were 17 to 45% too narrow (31% on average), which misses our bar of 15%, r²SCAN's 63% and TASK's 36%, while DD-RSH-CAM's were on average 18% too wide. HISS's and DD-PBE0's were 12 and 15% off, either way (root mean squares). No method gave the changes from film to film better than guessing none, though the papers' ways of reading a gap differ by about as much as their films do. A measured gap is an extrapolated onset, which leaves out the tail states that set these.", "cell": 6, "structure_in_r²SCAN": {"cube's_side_Å": 12.5791, "positions_Å": ["In 1.470 2.185 3.558", "In 7.577 0.506 0.807", "In 3.951 2.144 9.255", "In 2.874 5.716 9.648", "In 3.889 6.851 6.485", "In 0.951 0.167 10.571", "In 8.743 3.312 5.149", "In 6.215 4.596 7.809", "In 3.625 1.444 1.070", "In 10.352 0.866 2.900", "In 11.619 10.866 8.537", "In 6.904 0.016 4.408", "In 9.862 4.888 9.476", "In 9.608 7.249 0.121", "In 0.176 6.462 1.500", "In 6.271 8.315 8.104", "In 11.177 3.987 2.491", "In 6.415 5.851 4.893", "In 5.005 11.575 7.777", "In 8.060 10.663 6.814", "In 5.167 12.464 11.317", "In 3.057 11.552 3.622", "In 1.052 3.729 12.258", "In 8.471 4.282 0.413", "In 11.084 9.207 5.852", "In 7.118 6.117 10.769", "In 4.652 3.831 11.953", "In 5.257 10.637 1.583", "In 7.341 1.248 7.552", "In 7.509 2.720 10.285", "In 0.622 7.081 7.550", "In 12.196 9.581 2.247", "In 6.423 7.299 1.774", "In 8.920 10.283 2.826", "In 1.570 0.636 7.191", "In 2.603 9.896 8.912", "In 8.328 12.095 10.150", "In 10.709 10.572 12.043", "In 0.369 2.993 9.132", "In 6.422 3.459 2.648", "In 10.520 1.617 11.707", "In 0.852 6.413 4.354", "In 4.819 8.854 11.002", "In 4.997 2.447 5.654", "In 9.957 7.200 3.337", "In 9.862 8.342 9.302", "In 0.585 8.356 11.066", "In 0.301 0.677 0.931", "In 10.473 0.353 6.506", "In 5.702 9.565 4.699", "In 1.748 9.737 5.912", "In 2.324 10.486 0.020", "In 3.152 8.299 2.977", "In 11.683 3.773 6.169", "In 3.527 4.942 2.879", "In 2.325 3.971 6.357", "Si 9.289 6.298 6.544", "Si 3.015 6.501 0.011", "Si 7.411 9.831 12.389", "Si 0.123 11.999 4.426", "O 6.658 4.198 11.664", "O 1.470 7.000 12.468", "O 7.702 10.446 4.599", "O 10.034 10.768 9.942", "O 3.365 9.729 4.658", "O 0.498 5.377 6.159", "O 5.185 6.517 8.174", "O 4.306 4.192 9.862", "O 8.275 8.914 8.044", "O 8.419 12.579 2.785", "O 0.894 10.849 3.497", "O 7.138 11.839 8.403", "O 3.919 6.825 11.258", "O 8.369 0.198 6.005", "O 8.883 9.208 12.231", "O 7.407 10.760 1.193", "O 10.203 2.335 6.303", "O 3.455 2.280 7.111", "O 5.537 5.616 2.885", "O 9.419 3.419 11.251", "O 11.085 1.891 1.150", "O 1.870 1.392 9.200", "O 11.127 7.829 1.384", "O 10.664 9.267 3.781", "O 12.426 3.298 4.132", "O 9.305 6.524 10.715", "O 12.090 0.258 7.948", "O 7.653 2.586 1.235", "O 3.762 7.043 1.330", "O 11.584 5.954 3.417", "O 0.357 9.819 0.198", "O 4.039 1.871 11.581", "O 4.569 3.370 1.577", "O 0.834 10.825 9.659", "O 2.587 5.612 7.587", "O 0.770 2.698 7.025", "O 6.022 2.515 8.753", "O 7.106 3.043 6.429", "O 1.047 8.039 2.757", "O 2.043 12.552 12.436", "O 8.281 8.126 2.532", "O 8.799 1.391 9.177", "O 2.560 9.189 10.920", "O 9.242 12.570 12.097", "O 5.980 10.018 6.723", "O 9.710 5.417 1.560", "O 0.054 10.906 5.842", "O 1.604 2.369 1.204", "O 10.602 10.902 1.594", "O 11.644 8.777 8.001", "O 7.702 4.614 3.876", "O 4.682 9.676 9.040", "O 12.118 4.664 0.659", "O 1.502 4.256 10.306", "O 3.025 6.691 4.505", "O 3.063 3.403 4.445", "O 11.889 12.358 11.821", "O 6.954 10.778 11.167", "O 0.349 8.083 5.648", "O 5.609 0.443 6.281", "O 7.567 6.343 0.283", "O 0.033 0.548 2.962", "O 1.548 5.252 2.650", "O 2.472 8.405 7.372", "O 4.974 4.684 6.019", "O 3.152 10.238 1.917", "O 11.127 8.542 11.037", "O 7.676 6.032 6.635", "O 2.937 4.867 0.052", "O 10.145 10.840 6.928", "O 7.760 4.689 9.254", "O 11.382 4.088 8.454", "O 1.150 7.049 9.530", "O 3.007 0.855 2.937", "O 5.397 0.164 0.947", "O 5.312 8.754 2.792", "O 9.667 7.538 5.541", "O 9.726 2.759 3.402", "O 6.086 1.923 3.962", "O 6.938 0.970 11.302", "O 11.067 12.318 4.575", "O 5.611 7.637 5.545", "O 9.944 6.519 8.027", "O 1.320 0.416 5.091", "O 9.932 4.969 5.845", "O 12.465 2.183 11.055", "O 6.531 7.931 10.186", "O 4.395 10.662 12.104", "O 4.324 0.046 9.439", "O 6.193 8.780 0.171", "O 2.737 11.344 7.274", "O 5.259 11.436 3.623"], "greatest_shear_stress_from_being_held_cubic_GPa": 0.9}, "network_in_r²SCAN": {"percent_of_atoms_by_their_number_of_bonds": {"In": {"5": 43, "6": 54, "7": 4}, "Si": {"4": 75, "5": 25}, "O": {"3": 40, "4": 60}}, "bonds'_quartiles_Å": {"In–O": [2.12, 2.168, 2.233], "Si–O": [1.633, 1.639, 1.667]}, "percent_of_linked_polyhedra_that_share": {"a corner": 68, "an edge": 32, "a face": 0}, "radius_of_a_cell's_widest_void_to_the_nuclei_Å": 2.6, "Bragg_strength": 0.26, "percent_of_crystal-like_atoms": 0, "mean_Bader_charges_e": {"In": 1.94, "Si": 3.31, "O": -1.32}}, "edge_states_in_HSE06": {"highest_filled": {"atoms_that_it_is_spread_over": 4, "percent_on": {"In": 3, "Si": 0, "O": 96}}, "lowest_empty": {"atoms_that_it_is_spread_over": 137, "percent_on": {"In": 47, "Si": 1, "O": 52}}}, "warnings_on_these_values": ["permittivities: soft_polar_mode", "DD-PBE0's ε∞: coarse_field_mesh"], "values": {"gap, in eV": {"r²SCAN": 0.95, "TASK": 1.84, "HSE06": 1.94, "HISS": 2.92, "DD-PBE0": 2.65, "DD-RSH-CAM": 3.4}, "valence edge against a reference at the O atoms, in eV": {"r²SCAN": -10.25, "TASK": -10.79, "HSE06": -11.01, "HISS": -12.1, "DD-PBE0": -11.44, "DD-RSH-CAM": -12.22}, "conduction edge against a reference at the O atoms, in eV": {"r²SCAN": -9.31, "TASK": -8.95, "HSE06": -9.07, "HISS": -9.17, "DD-PBE0": -8.78, "DD-RSH-CAM": -8.82}, "electron's effective mass, in m₀": {"r²SCAN": 0.202, "TASK": 0.25, "HSE06": 0.223}, "optical permittivity ε∞": {"r²SCAN": 4.44, "DD-PBE0": 4.0}, "ions' part of the static permittivity": {"r²SCAN": 11.0}, "density, in g/cm³": {"r²SCAN": 6.69}, "mean In–O bond, in Å": {"r²SCAN": 2.189}, "mean Si–O bond, in Å": {"r²SCAN": 1.663}, "mean number of bonds of In": {"r²SCAN": 5.61}, "mean number of bonds of Si": {"r²SCAN": 4.25}, "mean number of bonds of O": {"r²SCAN": 3.6}}, "ageing_in_r²SCAN": {"trials": 336, "distinct_lower_forms_found,_summed_over_their_rounds": 0, "lower_forms_taken": 0, "each_cell's_fall_in_energy_eV": [0.0], "like_trials_afterwards_at_random_sites": 24, "falls_of_over_0.04_eV_in_those": []}, "note_on_the_runs": "A run of the ageing, or of its test, holds up to about 50 relaxations, of which only the longest gives the steps and atoms below. A figure in a warning there is one run's.", "run_times": ["anneals by molecular dynamics, and relaxations with a learned potential, and not DFT, 3 runs (152 atoms): 90 to 925 s each on one shared H100.", "r²SCAN relaxation of the atoms and the volume, in our DFT code (152 atoms): 46 s on 16 vCPUs (AMD EPYC).", "rough r²SCAN relaxations that age the cell, in our DFT code, 112 runs (151 to 153 atoms): 191 to 1,337 s each on 8 vCPUs (AMD EPYC, Intel Xeon).", "permittivities by perturbation theory, in r²SCAN and then DD-PBE0, in our DFT code (152 atoms): 72 s on one H100.", "single points in r²SCAN, TASK, HSE06, HISS, DD-PBE0, DD-RSH-CAM, with the search for lower states, in our DFT code (152 atoms): 145 s on one H100.", "effective masses by perturbation theory, in r²SCAN, TASK and HSE06, in our DFT code (152 atoms): 424 s on 32 vCPUs (AMD EPYC).", "r²SCAN relaxations that test the cell's ageing, in our DFT code (151 atoms): 1,693 s on 16 vCPUs (AMD EPYC)."]}